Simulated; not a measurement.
{"material": "amorphous HfSiO₄", "defect": "P in place of Si", "method": "These results are calculated by density functional theory, in the hybrid HSE06 unless a key names another functional. The film is modelled by 6 periodic cells, with no surface, which were chosen from 8 for a low energy, a wide gap and few dangling bonds. First the learned potential PET-MAD-S 1.6 quenched them from the melt at about 70 K/ps, with springs to keep hot anions from pairing. r²SCAN then aged each by keeping whichever of over 100 local disturbances lowered it, and r²SCAN+rVV10 relaxed it to zero stress. Plain r²SCAN then relaxed its atoms once more. Each site is a random Si atom of a cell. The film only relaxes about the defect, and isn't melted or annealed with it, so an impurity that was there during growth may be bonded otherwise. Our plane-wave PAW DFT code relaxed each charge at fixed volume and spin, first in r²SCAN (500 eV) from distorted starts and from the neighbouring charges' structures, and then in HSE06 (450 eV) from the best of those, at Γ. Spin–orbit coupling and zero-point motion are left out. Charged cells have Kumagai and Oba's correction, and vertical levels that of Gake et al., both in our own code, with the film's dielectric constants from perturbation theory in r²SCAN, at Γ in one to three of its cells.", "known_error": "In our tests, mostly on vacancies, H and main-group guests in oxides and nitrides, a site's thermodynamic level in HSE06 moved by 0.05 eV in VASP at the same structures (root mean square), by 0.2 in a cell four times as large, and by 0.2 with 60% more starts, which moved a mean of six sites by 0.1. Most hardly moved, and a few by 1 eV or more. Those starts moved HSE06's vertical levels by 0.4 eV, and formation energies in both HSE06 and r²SCAN by 0.2, apart from two sites in Si₃N₄. Where we compared them, HSE06's gaps of such cells lay from about 1.5 eV under measured ones (SiO₂ and AlN) to about 1 over (Nb₂O₅), so whether a level near an edge is in a real film's gap isn't settled.", "check_against_measurements": "In HSE06, eleven vertical levels in amorphous oxides were 0.9 eV from measured absorption, photoemission and detrapping energies (root mean square), which misses our bar of 0.6, though an absorption also has the attraction that these leave out. The error in a change was 1.2 eV, against 2.1 for predicting none. HSE06's thermodynamic levels in two silicate glasses failed against redox potentials in melts: under 80% of pairs were in order, and changes were worse than predicting none. A melt compensates each charge and these cells don't, and the errors follow the defect's charge, by about 1 eV for each unit.", "definitions": "A level is the Fermi level at which two relaxed charges are equal in energy, whatever barrier lies between them. A vertical level keeps the atoms of its first charge, and has no attraction between electron and hole. Each method's edges are its own highest filled and lowest empty levels of the same cell with nothing added. They can be tail states, and they and the film's own traps can lie on the miscoordinated atoms that a fast quench leaves. U is the level at which a charge gains an electron less that at which it loses one. It is given only at sites where every carrier is on or beside the defect, and the spin on the P changes in both steps with no bond between anions made or broken, so its mean needn't be the difference of the mean levels. A carrier counts as spread if under about half of it lies in a sphere of 15 atoms' volume. So small a cell can't hold a shallow, hydrogen-like state. A state with no unpaired electron is spin-restricted. Each method has its own state of each charge, which is the lowest that it found, except that one with a spread carrier has to be 0.7 eV lower to count, and one with a carrier trapped elsewhere 0.5 eV. Charges that weren't tried can be lower, as the film itself can trap further carriers. A bond is any contact within 0.45 Å of the covalent radii's sum that no third atom bridges at over 80°. Formation energies have the Fermi level at the method's own valence edge, and exchange atoms with black P and Si. They leave out what the glass itself gained, where undoing the defect shows a gain. If the P held all the change, its formal valence would be the charge plus 4.", "charges_tried": ["+1", "0", "−1"], "sites": 6, "levels": [{"charges": "+1/0", "above_valence_edge_in_hse06_ev": {"mean": 5.19, "standard_deviation": 0.19, "sites": 6}, "below_conduction_edge_in_hse06_ev": {"mean": 0.75, "standard_deviation": 0.13, "sites": 6}, "above_valence_edge_by_site_in_hse06_ev": [4.94, 5.43, 5.31, 5.23, 5.21, 4.99], "above_valence_edge_where_all_carriers_are_on_or_beside_the_defect_in_hse06_ev": {"mean": 5.19, "standard_deviation": 0.14, "sites": 4}, "above_valence_edge_in_r2scan_ev": {"mean": 4.25, "standard_deviation": 0.17, "sites": 6}, "notes_on_hse06": ["At 2 of the 6 sites a carrier lies mainly on the film's atoms beyond the defect's first neighbours at charge 0, in a trap that the film has anyway or that the defect made."]}, {"charges": "0/−1", "above_valence_edge_in_hse06_ev": {"mean": 3.29, "standard_deviation": 0.65, "sites": 6}, "below_conduction_edge_in_hse06_ev": {"mean": 2.65, "standard_deviation": 0.64, "sites": 6}, "above_valence_edge_by_site_in_hse06_ev": [4.36, 3.72, 3.17, 2.97, 2.96, 2.56], "above_valence_edge_where_all_carriers_are_on_or_beside_the_defect_in_hse06_ev": {"mean": 2.91, "standard_deviation": 0.25, "sites": 4}, "above_valence_edge_in_r2scan_ev": {"mean": 2.46, "standard_deviation": 0.58, "sites": 6}, "notes_on_hse06": ["At 2 of the 6 sites a carrier lies mainly on the film's atoms beyond the defect's first neighbours at charge 0, in a trap that the film has anyway or that the defect made."]}, {"charges": "+1/−1", "above_valence_edge_in_hse06_ev": {"mean": 4.24, "standard_deviation": 0.33, "sites": 6}, "below_conduction_edge_in_hse06_ev": {"mean": 1.7, "standard_deviation": 0.31, "sites": 6}, "above_valence_edge_by_site_in_hse06_ev": [4.65, 4.57, 4.24, 4.1, 4.09, 3.78], "above_valence_edge_in_r2scan_ev": {"mean": 3.36, "standard_deviation": 0.31, "sites": 6}}], "vertical_levels": [{"from_charge": "0", "to_charge": "+1", "above_valence_edge_in_hse06_ev": {"mean": 1.17, "standard_deviation": 0.62, "sites": 4}, "below_conduction_edge_in_hse06_ev": {"mean": 4.76, "standard_deviation": 0.68, "sites": 4}, "above_valence_edge_by_site_in_hse06_ev": [null, null, 0.38, 1.66, 0.98, 1.68], "notes_on_hse06": ["At 2 of the 6 sites there is no value, as a carrier lay away from the defect, the orbital nearest the gap wasn't the defect's, the changed state wasn't found on it, or a calculation failed. The mean leaves such sites out."]}, {"from_charge": "0", "to_charge": "−1", "above_valence_edge_in_hse06_ev": {"mean": 5.47, "standard_deviation": 0.39, "sites": 4}, "below_conduction_edge_in_hse06_ev": {"mean": 0.47, "standard_deviation": 0.46, "sites": 4}, "above_valence_edge_by_site_in_hse06_ev": [null, null, 5.0, 5.75, 5.29, 5.83], "notes_on_hse06": ["At 2 of the 6 sites there is no value, as a carrier lay away from the defect, the orbital nearest the gap wasn't the defect's, the changed state wasn't found on it, or a calculation failed. The mean leaves such sites out."]}, {"from_charge": "−1", "to_charge": "0", "above_valence_edge_in_hse06_ev": {"mean": 1.0, "standard_deviation": 0.4, "sites": 5}, "below_conduction_edge_in_hse06_ev": {"mean": 4.93, "standard_deviation": 0.35, "sites": 5}, "above_valence_edge_by_site_in_hse06_ev": [1.12, null, 1.44, 1.1, 0.97, 0.35], "notes_on_hse06": ["At 1 of the 6 sites there is no value, as a carrier lay away from the defect, the orbital nearest the gap wasn't the defect's, the changed state wasn't found on it, or a calculation failed. The mean leaves such sites out."]}], "u_by_charge_in_hse06_ev": {"0": {"mean": -2.27, "standard_deviation": 0.12, "sites": 4}}, "states_in_hse06": [{"charge": "+1", "sites_where_it_is_the_lowest_of_the_charges_tried_somewhere_in_the_gap": 6, "sites_by_unpaired_electrons": {"0": 6}, "bonds_of_the_added_P": {"O": {"mean_number": 4.0, "mean_length_angstrom": 1.53}}, "formation_energy_in_r2scan_ev": {"mean": -0.32, "standard_deviation": 0.36, "sites": 6}}, {"charge": "0", "sites_by_where_its_carriers_lie": {"on or beside the defect": 4, "some trapped elsewhere in the film": 2}, "sites_where_it_is_the_lowest_of_the_charges_tried_somewhere_in_the_gap": 0, "sites_by_unpaired_electrons": {"1": 6}, "sites_by_element_with_most_spin": {"P": 4, "Hf": 2}, "the_guests_spin_and_bonds_are_of": "the 4 of these sites with no carrier elsewhere", "spin_on_the_added_P_where_the_state_has_unpaired_electrons": {"mean": 0.52, "standard_deviation": 0.04, "sites": 4}, "bonds_of_the_added_P": {"O": {"mean_number": 3.8, "mean_length_angstrom": 1.65}}, "formation_energy_in_r2scan_ev": {"mean": 3.94, "standard_deviation": 0.32, "sites": 6}}, {"charge": "−1", "sites_by_where_its_carriers_lie": {"on or beside the defect": 6}, "sites_where_it_is_the_lowest_of_the_charges_tried_somewhere_in_the_gap": 6, "sites_by_unpaired_electrons": {"0": 6}, "bonds_of_the_added_P": {"O": {"mean_number": 3.0, "mean_length_angstrom": 1.62}, "Hf": {"mean_number": 0.2, "mean_length_angstrom": 2.94}}, "formation_energy_in_r2scan_ev": {"mean": 6.4, "standard_deviation": 0.38, "sites": 6}}], "film": {"cells": 6, "atoms_in_a_cell": {"Hf": 18, "O": 72, "Si": 18}, "atoms_of_all_its_cells_by_number_of_bonds_in_r2scan": {"Hf": {"5": 20, "6": 59, "7": 25, "8": 4}, "O": {"2": 219, "3": 196, "4": 17}, "Si": {"4": 107, "5": 1}}, "density_in_r2scan_rvv10_g_per_cm3": 5.42, "static_dielectric_constant_in_r2scan": 9.19, "electronic_dielectric_constant_in_r2scan": 3.09, "gap_in_hse06_ev": 5.94, "gap_in_r2scan_ev": 4.77, "cells_found_to_trap_one_hole_stably_with_nothing_added_in_hse06": "6 of 6", "level_of_that_hole_above_valence_edge_in_hse06_ev": {"mean": 0.82, "standard_deviation": 0.19, "sites": 6}, "cells_found_to_trap_one_electron_stably_with_nothing_added_in_hse06": "6 of 6", "level_of_that_electron_above_valence_edge_in_hse06_ev": {"mean": 5.36, "standard_deviation": 0.13, "sites": 6}}, "run_times": ["a batch of r²SCAN relaxations in our DFT code, 84 runs (108 atoms): 13 to 1,112 s each on 16 vCPUs (AMD EPYC).", "a batch of HSE06 relaxations in our DFT code, 30 runs (108 atoms): 52 to 562 s each on 16 vCPUs (AMD EPYC).", "a batch of HSE06 single points in our DFT code, 5 runs (108 atoms): 92 to 3,137 s each on 16 vCPUs (AMD EPYC)."]}